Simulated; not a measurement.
{"formula": "K2TeCl6", "space_group": "Fm-3m", "property": "band gap", "method": {"name": "HSE06, without phonons or spin–orbit coupling, but for the values that name the coupling", "program": "dft", "known_error": "In our tests on 150 semiconductors to which it gave 1 to 4 eV, HSE06 missed the measured gap by 0.3 eV on average, and was up to about 1 eV too narrow in ionic ones."}, "notes": ["The change that spin–orbit coupling makes to the gap is from HSE06 made self-consistent with it.", "In our tests on 16 gaps under 4 eV, HSE06 with the coupling was 0.2 eV narrower than measured on average, and it can be 1 eV narrower in an ionic crystal.", "The remaining notes are on the crystal's structure and ground state.", "A real form can lie above another if it is made at high pressure or temperature. DFT can also misrank two forms, as r²SCAN puts rutile above anatase, and hcp Co above bcc."], "values": {"band_gap_eV": 3.11, "gap_type": "indirect", "valence_top_at": "W", "conduction_bottom_at": "L", "least_direct_gap_eV": 3.42, "least_direct_gap_at": "L", "band_gap_with_spin_orbit_eV": 3.0, "least_direct_gap_with_spin_orbit_eV": 3.31}, "structure": {"cell": {"a": 10.033}, "sites": [["K", "8c", 0.25, 0.25, 0.25], ["Te", "4a", 0, 0, 0], ["Cl", "24e", 0.2528, 0, 0]], "relaxed_in": "r²SCAN+rVV10", "starting_structure": "a calculated one from the Materials Project"}, "ground_state": {"method": "r²SCAN+rVV10", "program": "dft", "energy_above_hull_meV_per_atom": 15, "band_gap_eV": 2.59, "band_gap_with_spin_orbit_eV": 2.5, "magnetic_order": "none"}, "notes_on_the_results": {"notes": ["The remaining notes are on the crystal's structure and ground state.", "The crystal lies 15 meV per atom above another structure of this formula, one built by analogy with a form of K₂TeBr₆, in space group P2_1/c."]}, "run_times": {"this_property": ["HSE06 single point (9 atoms, 4×4×4 k-mesh): 8 s on 16 vCPUs (AMD EPYC).", "HSE06 single point with band energies (9 atoms, 16 k-points, bands at 2 k-points): 13 s on 16 vCPUs (AMD EPYC).", "HSE06+SOC single point with band energies (9 atoms, 16 k-points, bands at 2 k-points): 67 s on 16 vCPUs (AMD EPYC).", "Together these used 23 vCPU-minutes."]}}